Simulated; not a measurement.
{"formula": "Ti3InO", "space_group": "Pm-3m", "property": "a calculation that gave no result", "of": {"calculation": "magnetocrystalline anisotropy", "settings": {"functional": "r2SCAN", "self-consistent": false}}, "method": {"name": "magnetocrystalline anisotropy, for the crystal as relaxed in r²SCAN", "program": "dft"}, "notes": ["The remaining notes are on the crystal's structure and ground state.", "r²SCAN can give a metal moments that are too large, or that the real one lacks, and can choose the wrong order."], "caution": "The crystal's structure or ground state is in some doubt; see the notes after the results.", "structure": {"cell": {"a": 4.201}, "sites": [["Ti", "3c", 0, 0.5, 0.5], ["In", "1a", 0, 0, 0], ["O", "1b", 0.5, 0.5, 0.5]], "relaxed_in": "r²SCAN", "starting_structure": "a calculated one from the Open Quantum Materials Database"}, "ground_state": {"method": "r²SCAN", "program": "dft", "energy_above_hull_meV_per_atom": 52, "magnetic_order": "ferromagnetic", "kind_of_order_is_decided_in_this_method": false}, "notes_on_the_results": {"notes": ["No orbital moments are given, since the spins' response to spin–orbit coupling could not be solved. By its cubic symmetry the crystal has no anisotropy of second order.", "The remaining notes are on the crystal's structure and ground state.", "Another structure of this formula, one from OQMD in space group Cmcm, lies 26 meV per atom below the crystal.", "The magnetic order is undecided, since the lowest states are too close to rank with confidence."]}, "run_times": {"this_calculation": ["r²SCAN single point with force-theorem magnetic anisotropy, stopped by an error (5 atoms, 500 k-points, spin-polarised): 8 s on 16 vCPUs (AMD EPYC)."]}}